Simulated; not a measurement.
{"what": "the N 1s and Si 2p XPS lines at a defect", "defect": "interstitial H", "place": "1.9 Å into the amorphous Si₄O₅N₂ from interface 2, Si(001) under Si₄O₅N₂", "stack": "Si₄O₅N₂ on Si(001)", "series": ["XPS lines: interstitial H in a stack of Si₄O₅N₂ on Si(001), by its depth at interface 2, Si(001) under Si₄O₅N₂"], "model": "The clean cell has 236 atoms and is 11.5 × 11.5 Å in the plane. It repeats 18 Å of Si and 11 Å of amorphous Si₄O₅N₂, with no vacuum. In the plane the Si has r²SCAN's lattice constant (a = 5.444 Å). The film is one small, fully bonded network of about 2.4 g/cm³, which stands in for the glass. The channel's atoms with one, two and three bonds to O or N number 4, 4 and 1 at interface 1, and 4, 5 and 3 at interface 2. The cell is one of 48 networks that were annealed by switching bonds under a model of springs, with six H atoms on chosen sorts of site. The learned potential PET-MAD relaxed the lowest, and r²SCAN chose among eight for a low energy, a clean gap, a small field in the channel and a usual density. The cell was aged until 47 anneals and pushes with PET-MAD proposed nothing that r²SCAN put 0.01 eV lower. r²SCAN then relaxed its atoms and its period. A real interface has many local structures, and this is only one.", "method": "XPS binding energies by ΔSCF in VASP 6.6.1, with plane waves to 420 eV and PAW potentials, in the screened hybrid HSE06, the meta-GGA r²SCAN and the GGA PBEsol, each self-consistent. A binding energy is the total energy with one core electron taken from one atom, less the ground state's, with the atoms held. The valence electrons relax about the hole. The hole is spherical and has no spin, and the other core electrons are frozen, so there are no multiplets, spin–orbit splittings, satellites or widths. The structures were relaxed beforehand in our DFT code's HSE06. The runs have the one k-point (¼, ¼, ¼). The electron leaves the cell, and the hole's periodic images are removed by this study's own solution of Komsa and Pasquarello's model, with the layers' calculated optical permittivities. That leaves a lone hole at its nearest interface, with the thick layer on each side going on for ever, and with any layer of under 8.5 Å between them as it is. No layer has free carriers. The defect has the lowest form that a search found near its site, from starts that were built by rule or proposed by learned potentials. It's named as it was built, and its bonds show what it became. Only a few of the added and near atoms have a hole. Most near ones were picked for a bond to an added atom or for the largest change of their potential in our DFT code, so they aren't typical. Each charge has the spin that a search for lower electronic states found in our DFT code, and keeps it with the hole. Of the charges that stayed at the defect, those given are up to three that HSE06 has lowest as the Fermi level crosses the gap of Si, with the one at its top, and the neutral one of a bare O vacancy. None under −4 was tried, and those over +4 only for some impurities and added protons. The defect's own images are removed by that model too, with static permittivities, and its cell is lined up with the clean stack at the far atoms. The PAW files are H, N, O and Si_GW. VASP's warning from BRMIX comes once, as a charged cell's run starts from neutral atoms' densities, and is harmless there. Where mixing didn't settle, a run went on by direct minimisation, and any error from FEXCP is that first try's.", "known_errors": "Against measurements, this study's HSE06 values (r²SCAN's at metals) were off on average by 0.32 eV (28.4%) in 55 shifts of atoms at interfaces or defects (with the right sign in 50 of the 51 of 0.3 eV or more), 0.33 eV (12.1%) in 16 shifts between layers (with the right sign in 16 of the 16 of 0.3 eV or more) and 0.42 eV (42% of a typical shift of 1 eV) in 38 lines counted from another element's or from a metal's Fermi level. Our marks are 25% with nine right signs in ten for each of the first two groups, and 0.5 eV for the third. By those, the first misses. Without GeO₂'s values, whose miss led us to change Ge's PAW file, the first group was 0.29 eV (26.6%) off, and the first misses. 49 more measured values have no calculated one. A measured peak's assignment to a bonding is itself often inferred, and some were measured on another shell, as Ga's and Ge's 3d. Of the shifts in the first two groups, Si's 36 were 0.20 eV (10.8%) off. As a test of the frozen core, HSE06's shifts between gas molecules were set against all-electron ΔSCF in PySCF: N 1s was, on average over 5 shifts, 0.07 eV (2%) off; Si 2p was, on average over 5 shifts, 0.26 eV (12%) too large. In r²SCAN, a cell of twice the area moved six shifts in three clean stacks by up to 0.04 eV (4% of a shift of 1 eV), and a 4 × 4 mesh of k-points by up to 0.01. A shift between two layers includes this model's interface dipole. Its error can only be judged from the band offsets, which have the functional's own error too. Over this study's defects the size checks average 0.02, 0.03 and 0.07 eV at charges 0, ±1 and ±2 (about 9, 3 and 6% of the initial-state changes), though far-reaching forms have none. At ±3 and ±4, where few have one, the correction for the defect's images averages 0.4 eV (25%). No higher charge has one, so those are the least sure. ", "conventions": "A shift is positive where the binding energy is higher, and counts from a layer's mean line in the clean stack: N 1s from that of the amorphous Si₄O₅N₂ and Si 2p from that of the Si. A mean line is that of the layer's regular inner atoms, with their mean initial state and the mean screening of up to three of them. A shift's initial-state part is that of the core's Kohn–Sham level in the ground state, and its final-state part is the rest, which comes from how the hole is screened. Each binding energy is calculated as a difference from the same line in a gas, and put on an absolute scale by the measured N 1s at 405.56 eV in NH₃ (as given in Huang, J. Chem. Theory Comput., 20, 7990, 2024) and Si 2p at 107.3 eV in SiH₄ (as given in Ozaki, arXiv:1607.05544, 2016). A shift uses no measured value. The valence edge of Si is its bulk's, at the layer's middle in the clean stack, in each functional's own bands, and a crystal's includes spin–orbit coupling. Its distance from this cell's last filled level is our DFT code's, with r²SCAN's for PBEsol. A measurement from the Fermi level is higher by that level's height over the edge. An IAO charge is an atom's charge in our DFT code's intrinsic atomic orbitals, in HSE06, without the hole. Atoms keep their numbers in the clean stack. A depth counts from the plane that divides two layers, which an interface's own atoms can lie on either side of. Both interfaces are Si(001) under Si₄O₅N₂. Added atoms follow the last. A change is an atom's binding energy with the defect, less its own in the clean stack. Places in Å count from the defect's centre, with z across the layers. A size check is what a cell of twice the area, relaxed again, would add to a line's initial-state part, going by the potential at that atom in our DFT code's HSE06. The values don't include it.", "mean_lines_of_the_clean_stack": [{"line": "Si 2p", "layer": "Si", "inner_atoms": 81, "of_which_a_hole_counts_in_the_mean": 1, "shift_eV": "the zero", "Si 2p binding energy from the valence edge of Si, eV": {"HSE06": 99.16, "r²SCAN": 99.3, "PBEsol": 99.62}, "standard_deviation_of_their_initial_state_shifts_in_PBEsol_eV": 0.12, "slope_of_the_layer's_initial_state_shifts_along_z_in_PBEsol_eV_per_nm": 0.03, "part of the line that is screening by the other layers, in the continuum model, eV": 0.02}, {"line": "Si 2p", "layer": "amorphous Si₄O₅N₂", "inner_atoms": 14, "of_which_a_hole_counts_in_the_mean": 3, "shift_eV": {"HSE06": 3.64, "r²SCAN": 3.76, "PBEsol": 3.39}, "Si 2p binding energy from the valence edge of Si, eV": {"HSE06": 102.8, "r²SCAN": 103.06, "PBEsol": 103.01}, "standard_deviation_of_their_initial_state_shifts_in_PBEsol_eV": 0.24, "slope_of_the_layer's_initial_state_shifts_along_z_in_PBEsol_eV_per_nm": -0.26, "part of the line that is screening by the other layers, in the continuum model, eV": -0.2}, {"line": "N 1s", "layer": "amorphous Si₄O₅N₂", "inner_atoms": 5, "of_which_a_hole_counts_in_the_mean": 3, "shift_eV": "the zero", "N 1s binding energy from the valence edge of Si, eV": {"HSE06": 397.67, "r²SCAN": 397.91, "PBEsol": 398.19}, "standard_deviation_of_their_initial_state_shifts_in_PBEsol_eV": 0.24, "slope_of_the_layer's_initial_state_shifts_along_z_in_PBEsol_eV_per_nm": -0.26, "part of the line that is screening by the other layers, in the continuum model, eV": -0.27}], "the_same_atoms_in_the_clean_stack": [{"atom": "N123", "place": "1.9 Å into the amorphous Si₄O₅N₂ from interface 2", "bonds_angstrom": {"Si172": 1.696, "Si151": 1.697, "Si162": 1.718}, "bond_angles_degrees": [111, 116, 124], "iao_charge": -1.15, "N 1s shift, eV": {"HSE06": -0.82, "r²SCAN": -0.81, "PBEsol": -0.79}, "parts_of_PBEsol's_shift_eV": {"initial_state": -0.57, "final_state": -0.22}}, {"atom": "Si7", "place": "0.6 Å into the Si from interface 2", "bonds_angstrom": {"O201": 1.612, "O193": 1.634, "Si17": 2.361, "Si18": 2.414}, "iao_charge": 1.08, "Si 2p shift, eV": {"HSE06": 1.94, "r²SCAN": 1.98, "PBEsol": 1.75}, "parts_of_PBEsol's_shift_eV": {"initial_state": 1.08, "final_state": 0.67}}, {"atom": "Si162", "place": "0.9 Å into the amorphous Si₄O₅N₂ from interface 2", "bonds_angstrom": {"O221": 1.622, "O234": 1.64, "N123": 1.718, "Si8": 2.321}, "iao_charge": 1.29, "Si 2p shift, eV": {"HSE06": 1.91, "r²SCAN": 1.99, "PBEsol": 1.73}, "parts_of_PBEsol's_shift_eV": {"initial_state": 0.56, "final_state": 1.17}}], "with_the_defect": [{"charge": "+1", "net_spin_moment_mu_B": 0, "Fermi levels at which our DFT code's HSE06 has it lowest of the charges that stayed at the defect, in eV over the valence edge of Si where that layer comes nearest, in a gap of 1.13 eV": [0.0, 1.1], "place": "1.7 Å into the amorphous Si₄O₅N₂ from interface 2", "new_bonds_angstrom": {"N123–H237": 1.03}, "atoms_with_a_hole": [{"atom": "N123", "which": "bonded to the added H", "place": "1.9 Å into the amorphous Si₄O₅N₂ from interface 2", "bonds_angstrom": {"H237": 1.028, "Si172": 1.797, "Si151": 1.797, "Si162": 1.831}, "iao_charge": -0.96, "N 1s shift, eV": {"HSE06": 2.1, "r²SCAN": 2.07, "PBEsol": 1.9}, "parts_of_PBEsol's_shift_eV": {"initial_state": 1.95, "final_state": -0.05}, "change_eV": {"HSE06": 2.92, "r²SCAN": 2.88, "PBEsol": 2.68}, "parts_of_PBEsol's_change_eV": {"initial_state": 2.52, "final_state": 0.16}, "size_check_eV": -0.01}, {"atom": "Si7", "which": "2.9 Å from the defect's centre", "place": "0.6 Å into the Si from interface 2", "bonds_angstrom": {"O201": 1.64, "O193": 1.648, "Si17": 2.365, "Si18": 2.412}, "iao_charge": 1.03, "Si 2p shift, eV": {"HSE06": 2.48, "r²SCAN": 2.5, "PBEsol": 2.23}, "parts_of_PBEsol's_shift_eV": {"initial_state": 1.63, "final_state": 0.6}, "change_eV": {"HSE06": 0.55, "r²SCAN": 0.52, "PBEsol": 0.48}, "parts_of_PBEsol's_change_eV": {"initial_state": 0.55, "final_state": -0.07}, "size_check_eV": -0.01}, {"atom": "Si162", "which": "2.3 Å from the defect's centre", "place": "0.9 Å into the amorphous Si₄O₅N₂ from interface 2", "bonds_angstrom": {"O221": 1.607, "O234": 1.617, "N123": 1.831, "Si8": 2.335}, "iao_charge": 1.28, "Si 2p shift, eV": {"HSE06": 3.12, "r²SCAN": 3.15, "PBEsol": 2.81}, "parts_of_PBEsol's_shift_eV": {"initial_state": 1.66, "final_state": 1.15}, "change_eV": {"HSE06": 1.21, "r²SCAN": 1.16, "PBEsol": 1.08}, "parts_of_PBEsol's_change_eV": {"initial_state": 1.1, "final_state": -0.02}, "size_check_eV": 0.0}], "near_atoms_angstrom": {"H237": [0.0, 0.0, 0.0], "N123": [0.08, 1.0, -0.22], "O201": [1.05, -1.4, 1.05], "Si151": [-0.41, 1.07, -1.95], "Si172": [1.75, 1.46, 0.26], "Si162": [-1.2, 1.78, 0.84], "O193": [-1.35, -1.59, 1.32], "N145": [-1.65, -0.1, -2.0], "O221": [-2.46, 0.99, 0.25], "N133": [2.79, 0.19, -0.17], "Si168": [2.4, -1.45, 0.18], "Si7": [0.0, -1.74, 2.26], "O235": [0.91, 0.52, -2.68], "O233": [1.57, 1.73, 1.83], "Si153": [-3.04, 0.09, -1.0], "Si8": [0.16, 1.89, 2.73], "H146": [-1.68, -0.71, -2.8]}, "PBEsol's initial-state changes of the near atoms' lines, with no hole, eV": {"N123 1s": 2.52, "O201 1s": 0.76, "Si151 2p": 1.15, "Si172 2p": 1.1, "Si162 2p": 1.1, "O193 1s": 0.55, "N145 1s": 0.86, "O221 1s": 0.79, "N133 1s": 0.69, "Si168 2p": 0.56, "Si7 2p": 0.55, "O235 1s": 0.73, "O233 1s": 0.74, "Si153 2p": 0.68, "Si8 2p": 0.64}}, {"charge": "−1", "net_spin_moment_mu_B": 0, "Fermi levels at which our DFT code's HSE06 has it lowest of the charges that stayed at the defect, in eV over the valence edge of Si where that layer comes nearest, in a gap of 1.13 eV": [1.11, 1.13], "place": "1.4 Å into the Si from interface 2", "new_bonds_angstrom": {"Si7–H237": 1.62}, "atoms_with_a_hole": [{"atom": "N123", "which": "4.9 Å from the defect's centre", "place": "1.9 Å into the amorphous Si₄O₅N₂ from interface 2", "bonds_angstrom": {"Si151": 1.693, "Si172": 1.696, "Si162": 1.72}, "bond_angles_degrees": [112, 115, 124], "iao_charge": -1.15, "N 1s shift, eV": {"HSE06": -1.19, "r²SCAN": -1.17, "PBEsol": -1.1}, "parts_of_PBEsol's_shift_eV": {"initial_state": -0.88, "final_state": -0.22}, "change_eV": {"HSE06": -0.37, "r²SCAN": -0.36, "PBEsol": -0.31}, "parts_of_PBEsol's_change_eV": {"initial_state": -0.3, "final_state": -0.01}, "size_check_eV": -0.01}, {"atom": "Si7", "which": "bonded to the added H", "place": "0.6 Å into the Si from interface 2", "bonds_angstrom": {"H237": 1.62, "O201": 1.696, "O193": 1.699, "Si17": 2.364, "Si18": 2.419}, "iao_charge": 0.92, "Si 2p shift, eV": {"HSE06": 0.78, "r²SCAN": 0.84, "PBEsol": 0.72}, "parts_of_PBEsol's_shift_eV": {"initial_state": 0.21, "final_state": 0.51}, "change_eV": {"HSE06": -1.15, "r²SCAN": -1.14, "PBEsol": -1.04}, "parts_of_PBEsol's_change_eV": {"initial_state": -0.86, "final_state": -0.18}, "size_check_eV": -0.01}, {"atom": "Si162", "which": "4.4 Å from the defect's centre", "place": "0.9 Å into the amorphous Si₄O₅N₂ from interface 2", "bonds_angstrom": {"O221": 1.626, "O234": 1.644, "N123": 1.72, "Si8": 2.339}, "iao_charge": 1.28, "Si 2p shift, eV": {"HSE06": 1.59, "r²SCAN": 1.68, "PBEsol": 1.46}, "parts_of_PBEsol's_shift_eV": {"initial_state": 0.32, "final_state": 1.14}, "change_eV": {"HSE06": -0.32, "r²SCAN": -0.31, "PBEsol": -0.27}, "parts_of_PBEsol's_change_eV": {"initial_state": -0.24, "final_state": -0.03}, "size_check_eV": -0.02}], "near_atoms_angstrom": {"H237": [0.0, 0.0, 0.0], "Si7": [1.37, 0.28, -0.81], "O193": [0.42, 0.45, -2.21], "Si6": [-2.39, -0.19, -0.61], "Si27": [-0.04, -1.81, 1.84], "Si18": [1.94, -1.72, 0.42], "Si156": [-1.02, -0.21, -2.45], "Si17": [1.71, 1.95, 0.82], "Si14": [-2.17, 1.72, 0.66], "Si26": [-0.25, 2.1, 2.03], "Si15": [-2.14, -2.03, 0.7], "O201": [2.75, 0.59, -1.75], "Si34": [-0.16, 0.12, 3.32], "O220": [-0.74, -1.72, -3.01], "O121": [-2.5, 2.53, -0.77], "N130": [-2.07, 0.68, -3.55], "N142": [-3.9, 0.0, -1.54], "Si162": [0.46, 3.77, -2.31], "N123": [1.7, 3.16, -3.33]}, "PBEsol's initial-state changes of the near atoms' lines, with no hole, eV": {"Si7 2p": -0.86, "O193 1s": -0.97, "Si6 2p": -0.32, "Si27 2p": -0.42, "Si18 2p": -0.6, "Si156 2p": -0.67, "Si17 2p": -0.55, "Si14 2p": -0.32, "Si26 2p": -0.44, "Si15 2p": -0.31, "O201 1s": -0.96, "Si34 2p": -0.29, "O220 1s": -0.49, "O121 1s": -0.29, "N130 1s": -0.46, "N142 1s": -0.33}}], "agreement_of_the_functionals_on_the_changes": {"margin": 0.1, "all methods": {"on_each_atom's_sign": {"agree": 6, "disagree": 0}, "on_each_pair's_order": {"agree": 14, "disagree": 0, "too_close_to_tell": 1}}, "r²SCAN against HSE06": {"on_each_atom's_sign": {"agree": 6, "disagree": 0}, "on_each_pair's_order": {"agree": 14, "disagree": 0, "too_close_to_tell": 1}, "mean_difference": -0.015, "mean_absolute_difference_as_percent_of_the_mean_size": 2.3, "mean_absolute_difference_in_changes_between_atoms_as_percent_of_their_mean_size": 1.9}, "PBEsol against HSE06": {"on_each_atom's_sign": {"agree": 6, "disagree": 0}, "on_each_pair's_order": {"agree": 14, "disagree": 0, "too_close_to_tell": 1}, "mean_difference": -0.0367, "mean_absolute_difference_as_percent_of_the_mean_size": 10.1, "mean_absolute_difference_in_changes_between_atoms_as_percent_of_their_mean_size": 9.4}}, "median minutes for one hole on 32 CPUs, with each functional starting from the last one's orbitals": {"PBEsol": 3.5, "r²SCAN": 4.0, "HSE06": 16.1}, "run_times": ["single points of the ground state in VASP, in PBEsol, then r²SCAN, then HSE06, 3 runs (236 to 237 atoms): 1,330 to 1,847 s each on 32 vCPUs (AMD EPYC).", "single points with a core hole in VASP, in PBEsol, then r²SCAN, then HSE06, 16 runs (236 to 237 atoms): 991 to 2,128 s each on 32 vCPUs (AMD EPYC, Intel Xeon)."]}